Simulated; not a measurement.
{"formula": "La8As4Se3S", "space_group": "R-3m", "property": "Bader charges", "method": {"name": "r²SCAN+rVV10, with Bader's analysis of the density", "program": "our DFT code", "known_error": "In our tests on over 100 crystals, our DFT code's and VASP's mean charges of an element differed by 0.01 e in the median, and by about 0.3 e at most, in perchlorates, where our DFT code's match a calculation with all the electrons."}, "notes": ["A Bader charge is not an oxidation state: in a salt it's usually smaller, and in an alloy it also counts how the atoms share the space.", "Our own script averages the atoms' charges, and gives any maximum of the density on a bond between two like atoms of a non-metal or metalloid to those atoms.", "Electrons between the atoms, as in an electride, count as an atom's unless the density has a maximum there."], "values": {"mean_charges_e": {"La": 1.62, "As": -1.78, "Se": -1.45, "S": -1.5}, "mean_basin_volumes_Å3": {"La": 23.1, "As": 34.6, "Se": 33.5, "S": 30.8}}, "structure": {"cell": {"a": 8.638, "c": 21.116}, "sites": [["La", "6c", 0, 0, 0.2526], ["La", "18h", 0.1647, 0.8353, 0.585], ["As", "3a", 0, 0, 0], ["As", "9e", 0.5, 0, 0], ["Se", "9d", 0.5, 0, 0.5], ["S", "3b", 0, 0, 0.5]], "relaxed_in": "r²SCAN+rVV10", "starting_structure": "a calculated one from the Alexandria database"}, "ground_state": {"method": "r²SCAN+rVV10", "program": "our DFT code", "energy_above_hull_meV_per_atom": 4, "magnetic_order": "none"}, "run_times": {"this_property": ["Our DFT code, r²SCAN+rVV10 single point with Bader charges (16 atoms, 8×8×8 k-mesh): 37 s on 16 vCPUs (AMD EPYC)."]}}